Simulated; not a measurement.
{"formula": "C26H22O10", "space_group": "P-1", "property": "electric field gradients and quadrupole couplings", "method": {"name": "r²SCAN+rVV10", "program": "dft", "known_error": "In our tests on 74 crystals, 83 quadrupole couplings of various elements lay typically 10% from the measured ones, and within 25% four times in five, though small ones can be far off."}, "notes": ["The gradients are for atoms at rest. Vzz is the tensor's principal value of largest size. A coupling is the size of eQVzz/h, for the isotope's tabulated quadrupole moment Q (Stone, IAEA, INDC(NDS)-0833, 2021). A site's number counts its element's sites in the structure's order.", "Our tests had no ²H. Where water or a CH₃, NH₃ or NH₄ group turns, a measured coupling is an average, and can be far smaller.", "The remaining notes are on the crystal's structure and ground state.", "In a crystal of molecules, the gap in r²SCAN+rVV10 was typically 35 to 45% narrower than by G₀W₀ in our tests."], "caution": "Some of these results are doubtful; see the notes after them.", "values": {"sites": {"C1": {"Vzz_1e21_V_per_m2": 3.29, "asymmetry": 0.18}, "C2": {"Vzz_1e21_V_per_m2": 3.47, "asymmetry": 0.06}, "C3": {"Vzz_1e21_V_per_m2": 3.25, "asymmetry": 0.13}, "C4": {"Vzz_1e21_V_per_m2": 2.79, "asymmetry": 0.21}, "C5": {"Vzz_1e21_V_per_m2": 2.37, "asymmetry": 0.47}, "C6": {"Vzz_1e21_V_per_m2": 2.17, "asymmetry": 0.6}, "C7": {"Vzz_1e21_V_per_m2": 3.21, "asymmetry": 0.02}, "C8": {"Vzz_1e21_V_per_m2": 1.06, "asymmetry": 0.38}, "C9": {"Vzz_1e21_V_per_m2": 3.04, "asymmetry": 0.06}, "C10": {"Vzz_1e21_V_per_m2": 4.7, "asymmetry": 0.15}, "C11": {"Vzz_1e21_V_per_m2": 3.5, "asymmetry": 0.11}, "C12": {"Vzz_1e21_V_per_m2": 3.69, "asymmetry": 0.77}, "C13": {"Vzz_1e21_V_per_m2": 4.23, "asymmetry": 0.83}, "H1": {"Vzz_1e21_V_per_m2": 2.84, "asymmetry": 0.07, "isotope": "2H", "quadrupole_coupling_size_MHz": 0.196, "highest_NQR_line_MHz": 0.15}, "H2": {"Vzz_1e21_V_per_m2": 2.8, "asymmetry": 0.02, "isotope": "2H", "quadrupole_coupling_size_MHz": 0.193, "highest_NQR_line_MHz": 0.146}, "H3": {"Vzz_1e21_V_per_m2": 2.85, "asymmetry": 0.03, "isotope": "2H", "quadrupole_coupling_size_MHz": 0.197, "highest_NQR_line_MHz": 0.149}, "H4": {"Vzz_1e21_V_per_m2": 2.82, "asymmetry": 0.06, "isotope": "2H", "quadrupole_coupling_size_MHz": 0.195, "highest_NQR_line_MHz": 0.149}, "H5": {"Vzz_1e21_V_per_m2": 2.84, "asymmetry": 0.06, "isotope": "2H", "quadrupole_coupling_size_MHz": 0.196, "highest_NQR_line_MHz": 0.15}, "H6": {"Vzz_1e21_V_per_m2": 2.84, "asymmetry": 0.04, "isotope": "2H", "quadrupole_coupling_size_MHz": 0.196, "highest_NQR_line_MHz": 0.149}, "H7": {"Vzz_1e21_V_per_m2": 2.82, "asymmetry": 0.04, "isotope": "2H", "quadrupole_coupling_size_MHz": 0.195, "highest_NQR_line_MHz": 0.148}, "H8": {"Vzz_1e21_V_per_m2": 2.08, "asymmetry": 0.18, "isotope": "2H", "quadrupole_coupling_size_MHz": 0.143, "highest_NQR_line_MHz": 0.114}, "H9": {"Vzz_1e21_V_per_m2": 2.89, "asymmetry": 0.07, "isotope": "2H", "quadrupole_coupling_size_MHz": 0.2, "highest_NQR_line_MHz": 0.153}, "H10": {"Vzz_1e21_V_per_m2": 2.32, "asymmetry": 0.16, "isotope": "2H", "quadrupole_coupling_size_MHz": 0.16, "highest_NQR_line_MHz": 0.127}, "H11": {"Vzz_1e21_V_per_m2": 2.87, "asymmetry": 0.02, "isotope": "2H", "quadrupole_coupling_size_MHz": 0.198, "highest_NQR_line_MHz": 0.15}, "O1": {"Vzz_1e21_V_per_m2": 12.5, "asymmetry": 0.25, "Vzz_axis": "at 47° to the line to its nearest atom, an H", "isotope": "17O", "quadrupole_coupling_size_MHz": 7.74, "highest_NQR_line_MHz": 2.29}, "O2": {"Vzz_1e21_V_per_m2": 12.3, "asymmetry": 0.16, "Vzz_axis": "at 45° to the line to its nearest atom, an H", "isotope": "17O", "quadrupole_coupling_size_MHz": 7.64, "highest_NQR_line_MHz": 2.28}, "O3": {"Vzz_1e21_V_per_m2": -12.7, "asymmetry": 0.39, "Vzz_axis": "at 87° to its shortest bond (to C)", "isotope": "17O", "quadrupole_coupling_size_MHz": 7.85, "highest_NQR_line_MHz": 2.29}, "O4": {"Vzz_1e21_V_per_m2": -17.7, "asymmetry": 0.28, "Vzz_axis": "at 90° to its shortest bond (to C)", "isotope": "17O", "quadrupole_coupling_size_MHz": 11.0, "highest_NQR_line_MHz": 3.25}, "O5": {"Vzz_1e21_V_per_m2": -12.9, "asymmetry": 0.38, "Vzz_axis": "at 87° to its shortest bond (to C)", "isotope": "17O", "quadrupole_coupling_size_MHz": 7.98, "highest_NQR_line_MHz": 2.33}}}, "structure": {"cell": {"a": 5.47, "b": 9.618, "c": 11.114, "alpha": 78.72, "beta": 77.08, "gamma": 81.35}, "sites": [["C", "2i", 0.0082, 0.3709, 0.0808], ["C", "2i", 0.0843, 0.0059, 0.6955], ["C", "2i", 0.1124, 0.1941, 0.8049], ["C", "2i", 0.1219, 0.6117, 0.0159], ["C", "2i", 0.1304, 0.8228, 0.1244], ["C", "2i", 0.1307, 0.4808, 0.0971], ["C", "2i", 0.1585, 0.0106, 0.2348], ["C", "2i", 0.1715, 0.6644, 0.4553], ["C", "2i", 0.2189, 0.1082, 0.7154], ["C", "2i", 0.2474, 0.7372, 0.0249], ["C", "2i", 0.2646, 0.9259, 0.1447], ["C", "2i", 0.2839, 0.4543, 0.1951], ["C", "2i", 0.3185, 0.6337, 0.5568], ["H", "2i", 0.0204, 0.2693, 0.1426], ["H", "2i", -0.0081, 0.7255, 0.4879], ["H", "2i", 0.1308, 0.5673, 0.4311], ["H", "2i", 0.1694, 0.9388, 0.6258], ["H", "2i", 0.2192, 0.2723, 0.8216], ["H", "2i", 0.2651, 0.0898, 0.2495], ["H", "2i", 0.2712, 0.7299, 0.3731], ["H", "2i", 0.3696, 0.3207, 0.3358], ["H", "2i", 0.4064, 0.1214, 0.6601], ["H", "2i", 0.3973, 0.4961, 0.6968], ["H", "2i", 0.4531, 0.9378, 0.0903], ["O", "2i", 0.238, 0.3415, 0.2806], ["O", "2i", 0.2984, 0.5077, 0.628], ["O", "2i", 0.4418, 0.5337, 0.1944], ["O", "2i", 0.4304, 0.7708, 0.9446], ["O", "2i", 0.4465, 0.7207, 0.5734]], "relaxed_in": "r²SCAN+rVV10", "starting_structure": "a measured one from the Crystallography Open Database"}, "ground_state": {"method": "r²SCAN+rVV10", "program": "dft", "energy_above_hull_meV_per_atom": 191, "magnetic_order": "none"}, "notes_on_the_results": {"notes": ["By Löwdin's projections, O3's p orbital along the axis of Vzz holds 1.79 electrons, and the two across it 1.49 each on average; O4's p orbital along the axis of Vzz holds 1.84 electrons, and the two across it 1.43 each on average; O5's p orbital along the axis of Vzz holds 1.80 electrons, and the two across it 1.49 each on average. These counts move charge from anions to cations, so they compare only between sites with like neighbours, and to about 0.03 electron. In our tests such counts followed large changes of a gradient, but not always those of about 10%.", "Where the asymmetry is near 1, Vzz's sign and axis say little.", "The remaining notes are on the crystal's structure and ground state.", "Its volume ends 9% smaller than in the measured structure from which it began. The calculation leaves out thermal and zero-point expansion."]}, "run_times": {"this_property": ["r²SCAN+rVV10 single point with electric field gradients (58 atoms, 80 k-points): 23 s on 16 vCPUs (AMD EPYC).", "r²SCAN+rVV10 single point (58 atoms, 80 k-points): 41 s on 16 vCPUs (AMD EPYC).", "Together these used 17 vCPU-minutes."]}}